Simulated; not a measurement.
{"formula": "BiPdScSe3", "space_group": "P2_1/m", "property": "refractive index and optical absorption", "method": {"name": "r²SCAN+rVV10 by independent particles, moved to HSE06's gap, without excitons, local fields, phonons or spin–orbit coupling", "program": "dft", "known_error": "In our tests on 54 crystals with direct gaps over 1.2 eV, it missed the refractive index measured below the gap by 3% on average, while Abbe numbers were about a quarter too high, and absorption near the edge was often only half the measured."}, "notes": ["The onsets share the error of HSE06's gap. In our tests on nine compounds of Pd, Pt or Ir without moments, none an oxide, fluoride or chloride, HSE06 missed the measured gap by 0.3 eV on average, either way.", "The remaining notes are on the crystal's structure and ground state.", "The ground state's two gaps alone don't show whether spin–orbit coupling has inverted the bands.", "Without spin–orbit coupling, the gap in r²SCAN+rVV10 of a compound of Pb, Bi or Po can be far wider than the real one, as it is in PbTe and Bi₂Te₃."], "caution": "Some of these results are doubtful; see the notes after them.", "structure": {"cell": {"a": 7.681, "b": 3.87, "c": 9.382, "beta": 101.19}, "sites": [["Bi", "2e", 0.1581, 0.25, 0.3144], ["Pd", "2e", 0.0842, 0.25, 0.6026], ["Sc", "2e", 0.6569, 0.25, 0.1525], ["Se", "2e", 0.0999, 0.25, 0.8751], ["Se", "2e", 0.587, 0.25, 0.8563], ["Se", "2e", 0.6967, 0.25, 0.4516]], "relaxed_in": "r²SCAN+rVV10", "starting_structure": "a calculated one from the Open Quantum Materials Database"}, "values": {"refractive_index_at_long_wavelengths": 3.87, "electronic_permittivity": 15.0, "refractive_index_at_589_nm": 4.77, "refractive_index_at_589_nm_by_polarisation": {"at 6° from a": 3.94, "nearly perpendicular to the ab plane": 5.03, "along b": 5.24}, "birefringence_at_long_wavelengths": 0.263, "birefringence_at_589_nm": 1.296, "abbe_number": null, "onset_of_direct_absorption_at_1_per_μm_eV": 0.83, "onset_above_band_gap_eV": 0.3, "onset_of_direct_absorption_at_10_per_μm_eV": 1.85, "direct_absorption_at_589_nm_per_μm": 20, "efficiency_of_an_ideal_solar_cell_0.5_μm_thick_by_direct_absorption_percent": 13.2}, "ground_state": {"method": "r²SCAN+rVV10", "program": "dft", "energy_above_hull_meV_per_atom": 92, "magnetic_order": "none"}, "notes_on_the_results": {"notes": ["Every transition is moved up by 0.35 eV, which makes the least direct gap 0.52 eV, as in HSE06. That is also its band gap.", "The transition across r²SCAN+rVV10's least direct gap, at Γ, is forbidden or nearly so: its Kane energy 2|p|²/m is under 0.01 eV. The first transition at that point whose mean Kane energy is 1 eV or more lies 2.24 eV higher.", "Direct absorption that is under 1 per μm, but can still matter in a thick piece, begins at the least direct gap of 0.52 eV.", "Some polarisation reaches 1 per μm at 0.81 eV, and at 0.90 eV all of them do, a spread of 0.09 eV. The first polarisation lies at 36° from a and the last along b, 90° apart.", "Up to 8 eV, the mean ε₂, smoothed by 0.1 eV, has a peak of 18 at 3.0 eV.", "Light of 589 nm lies above the direct gap, so the index there is the real part of a complex one, which we haven't tested and which can change fast with the wavelength. The mean index rises by 0.0558 from 656 to 486 nm, for an Abbe number of 67.7, which doesn't count, since the crystal absorbs at or near those wavelengths.", "Sunlight (AM1.5G) offers 66.0 mA/cm² above the band gap of 0.52 eV, of which a film 500 nm thick on a mirror, with no reflection at its front, absorbs 55.5. With only the radiative loss of a perfect absorber with that gap, a film's efficiency would be 13.2%. That is as uncertain as the absorption near the edge.", "The shift exceeds the gap that it corrects, so the strength of the absorption near the edge is uncertain. Local fields would lower the index and the absorption most for light polarised perpendicular to its layers. In our tests on four layered semiconductors, that index less the one within the layers was 0.2 to 0.6 too high, so a large birefringence may be half the real one, and a small one many times too small or of the wrong sign. If p, d or f levels of Bi form a band edge, spin–orbit coupling mixes them, which can brighten a weak or forbidden transition, though not one that parity forbids, and can shrink the spread between polarisations.", "Spin–orbit coupling, which is left out, narrows the least direct gap by 0.13 eV, and may move the onsets by as much.", "Spin–orbit coupling may invert these bands, which would make this spectrum's edge false."]}, "run_times": {"this_property": ["HSE06 single point with band energies, 2 runs (12 atoms, 70 k-points): 24 s (bands at 5 k-points) and 73 s (bands at 7 k-points) on 16 vCPUs.", "HSE06 single point (12 atoms, 70 k-points): 20 s on 16 vCPUs (AMD EPYC).", "r²SCAN+rVV10 single point with independent-particle optics (12 atoms, 120 k-points, 60-point k-mesh for the optics, 164 bands, k·p interpolation between the k-points): 18 s on 16 vCPUs (AMD EPYC).", "r²SCAN+rVV10 single point with independent-particle optics (12 atoms, 120 k-points, 1 k-point for the optics, 36 empty bands): 22 s on 16 vCPUs (Intel Xeon).", "Together these used 42 vCPU-minutes."]}}